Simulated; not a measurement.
{"formula": "Ac3MgAlS7", "space_group": "P6_3", "property": "relaxed structure and formation energy", "method": {"name": "r²SCAN", "program": "dft", "known_error": "On compounds other than oxides and halides in our tests, it missed measured formation enthalpies by 0.06 eV per atom and volumes by 1.6% on average."}, "notes": ["A learned potential took the relaxation's first steps, and DFT finished it. No distortion of lower symmetry was looked for, except any that an order of spins or orbitals brings, so the crystal may be unstable against one.", "The values with spin–orbit coupling rest on a further run, with no atom moved. All the others leave it out.", "The hull is built from a list of measured and predicted phases of these elements, in the same method. Most of those were relaxed by a learned potential and then loosely by DFT, which in a few left the potential's cell as it was.", "A label such as S1 counts that element's sites, in the structure's order.", "The formation energy is relative to hcp Mg, fcc Al, fcc Ac and orthorhombic S₈.", "Our list of phases has no other structure of this formula, so none was compared.", "Actinium has no stable isotope, so this crystal is radioactive.", "The gap in r²SCAN is typically 20 to 30% too narrow, by our tests."], "values": {"formation_energy_eV_per_atom": -2.19, "energy_above_hull_meV_per_atom": 0, "cohesive_energy_eV_per_atom": 5.24, "band_gap_eV": 2.99, "gap_is_direct": false, "least_direct_gap_eV": 3.21, "density_g_per_cm3": 5.31, "volume_Å3_per_atom": 24.94, "magnetic_order": "none", "formation_energy_with_spin_orbit_eV_per_atom": -2.186, "band_gap_with_spin_orbit_eV": 2.92, "least_direct_gap_with_spin_orbit_eV": 3.14, "dimensions_of_bonding": 3, "is_polar": true, "nearest_neighbours_Å": {"Al–S": 2.22, "Mg–S": 2.61, "Ac–S": 2.97}, "neighbours": {"Mg": "6 S (3 at 2.61 and 3 at 2.63 Å) [MgS₆ octahedron]", "Al": "4 S (1 at 2.22 and 3 at 2.26 Å) [AlS₄ tetrahedron]", "Ac": "8 S at 2.97 to 3.48 Å", "S1": "1 Al at 2.22 Å and 3 Ac at 3.06 Å", "S2": "2 Mg at 2.61 and 2.63 Å (71° apart) and 4 Ac (2 at 3.06, 1 at 3.21 and 1 at 3.48 Å)", "S3": "1 Al at 2.26 Å and 3 Ac (1 at 2.97 and 2 at 3.08 Å)"}, "shortest_distances_of_other_pairs_Å": {"Mg–Mg": 3.05, "Mg–Ac": 3.77, "Al–Ac": 3.77}, "lowest_mixture_of_other_formulas": [{"formula": "Ac9Al5S21", "space_group": "R3", "share_of_atoms": 0.583, "formation_energy_eV_per_atom": -2.139, "structure_is_by_analogy": true}, {"formula": "Ac2S3", "space_group": "Pnma", "share_of_atoms": 0.25, "formation_energy_eV_per_atom": -2.536, "structure_is_by_analogy": true}, {"formula": "MgS", "space_group": "Fm-3m", "share_of_atoms": 0.167, "formation_energy_eV_per_atom": -1.677, "structure_is_from": "the Materials Project"}], "energy_above_that_mixture_meV_per_atom": -29}, "structure": {"cell": {"a": 10.641, "c": 6.103}, "sites": [["Mg", "2a", 0, 0, 0], ["Al", "2b", "1/3", "2/3", 0.1517], ["Ac", "6c", 0.131, 0.3741, 0.7304], ["S", "2b", "1/3", "2/3", 0.5149], ["S", "6c", 0.0795, 0.2276, 0.2541], ["S", "6c", 0.1106, 0.5911, 0.0113]], "relaxed_in": "r²SCAN", "before_relaxation": {"source": "a guess, made by putting other elements into another crystal's structure, and relaxing or resizing it with learned potentials", "space_group": "P6_3", "cell": {"a": 10.652, "c": 6.051}, "sites": [["Mg", "2a", 0, 0, 0], ["Al", "2b", "1/3", "2/3", 0.1645], ["Ac", "6c", 0.1295, 0.3717, 0.7411], ["S", "2b", "1/3", "2/3", 0.5302], ["S", "6c", 0.0777, 0.2273, 0.2512], ["S", "6c", 0.1108, 0.591, 0.0221]]}}, "notes_on_the_results": {"notes": ["Through its 6 S, Mg shares faces with 2 Mg and 6 Ac, and corners with 6 Ac. Through its 4 S, Al shares edges with 3 Ac, and corners with 6 Ac. Through its 8 S, Ac shares faces with 2 Mg and 2 Ac, edges with 1 Al and 4 Ac, and corners with 2 Mg, 2 Al and 6 Ac.", "The relaxed crystal is itself among the listed phases, one built by analogy with a form of La₃MgAlS₇.", "No moments survive from a start with parallel spins.", "The band gap is indirect, from Γ to K. The least direct gap lies at a point near k = (0.25, 0.25, 0). Here k is in the reciprocal axes of the conventional cell."]}, "run_times": {"relaxation_and_ground_state": ["The learned potential PET-MAD, first guess at the structure, which DFT may not use (24 atoms): 14 s on 4 vCPUs (AMD EPYC).", "r²SCAN single point, 2 runs (24 atoms): 15 s (96 k-points) and 57 s (36 k-points, spin-polarised) on 16 vCPUs (Intel Xeon).", "r²SCAN single point (24 atoms, 16 k-points): 31 s on 4 vCPUs (Intel Xeon).", "r²SCAN relaxation (24 atoms, 36 k-points, 7 steps): 2.2 min on 16 vCPUs (Intel Xeon).", "r²SCAN single point with band energies, 2 runs (24 atoms, 36 k-points): 43 s (bands at 18 k-points) and 69 s (bands at 36 k-points) on 16 vCPUs (Intel Xeon).", "r²SCAN+SOC single point with band energies (24 atoms, 16 k-points, bands at 11 k-points): 2.3 min on 16 vCPUs (Intel Xeon).", "Together these used 2.1 vCPU-hours."]}}